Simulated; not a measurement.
{"formula": "CuI2Cl", "space_group": "P2_1/m", "property": "band gap", "method": {"name": "HSE06, without phonons or spin–orbit coupling, but for the values that name the coupling", "program": "dft", "known_error": "In our tests on 80 compounds of Cu or Ag, HSE06 missed the measured gap by 0.35 eV on average, and was usually too narrow."}, "notes": ["The change that spin–orbit coupling makes to the gap is from HSE06 made self-consistent with it.", "Coordinates of k are in the reciprocal axes of the conventional cell.", "The remaining notes are on the crystal's structure and ground state.", "r²SCAN binds monovalent Cu in halides too weakly against divalent Cu and the metal, by 0.3 to 0.5 eV for each Cu atom in our tests against measurement. So it makes the real CuCl, CuBr and CuI unstable, and halides with less Cu too stable."], "caution": "The crystal's structure or ground state is in some doubt; see the notes after the results.", "values": {"band_gap_eV": 1.57, "gap_type": "indirect", "valence_top_at": "zone-boundary point k = (0, 0, 0.5)", "conduction_bottom_at": "zone-boundary point k = (0.5, 0, 0)", "least_direct_gap_eV": 1.83, "least_direct_gap_at": "zone-boundary point k = (0, 0, 0.5)", "band_gap_with_spin_orbit_eV": 1.43, "least_direct_gap_with_spin_orbit_eV": 1.71}, "structure": {"cell": {"a": 3.99, "b": 12.019, "c": 5.002, "beta": 101.77}, "sites": [["Cu", "2e", 0.0881, 0.25, 0.3723], ["I", "4f", 0.1696, 0.0798, 0.6817], ["Cl", "2e", 0.5349, 0.25, 0.1238]], "relaxed_in": "r²SCAN+rVV10", "starting_structure": "a calculated one from the Alexandria database"}, "ground_state": {"method": "r²SCAN+rVV10", "program": "dft", "energy_above_hull_meV_per_atom": 68, "band_gap_eV": 0.65, "band_gap_with_spin_orbit_eV": 0.61, "magnetic_order": "none"}, "notes_on_the_results": {"notes": ["The remaining notes are on the crystal's structure and ground state.", "The crystal's relaxation moved far from the starting structure."]}, "run_times": {"this_property": ["HSE06 single point with band energies, 2 runs (8 atoms): 18 s (18 k-points, bands at 2 k-points) and 32 s (72 k-points, bands at 6 k-points) on 16 vCPUs (Intel Xeon).", "HSE06+SOC single point with band energies (8 atoms, 18 k-points, bands at 2 k-points): 66 s on 16 vCPUs (Intel Xeon).", "Together these used 31 vCPU-minutes."]}}